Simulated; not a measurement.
{"formula": "MgCd2ZnSe4", "space_group": "I-4", "property": "Seebeck coefficient against doping and temperature", "of": {"carriers": "holes"}, "method": {"name": "Boltzmann equation at a constant relaxation time, on r²SCAN's bands with spin–orbit coupling and without rVV10", "program": "The DFT code and BoltzTraP2 26.3.1"}, "notes": ["BoltzTraP2 interpolated the bands from 141 k-points that symmetry leaves distinct, and misses further points near the edges by about 1 meV.", "Each mass is that of one parabolic band with as many holes and the same conductivity or Seebeck coefficient.", "The values without an axis are for grains of all orientations side by side.", "While one sign of carrier conducts, the coefficient depends on how the relaxation time changes with energy, and not on its length. The second set of values has scattering in proportion to the density of states, which in doped crystals missed measurements by more, nearly always falling short, and sometimes had the wrong sign.", "Doping only moves the Fermi level in the static crystal's bands, which is crude at 10²¹ per cm³. Phonon drag and polarons are left out, and whether the crystal can be so doped or so heated isn't calculated.", "The remaining notes are on the crystal's structure and ground state.", "The gap in r²SCAN+rVV10 is typically 20 to 30% too narrow, by our tests."], "caution": "Some of these results are doubtful; see the notes after them.", "values": {"net_doping_per_cm3": [1e+18, 1e+19, 1e+20, 1e+21], "seebeck_coefficient_microvolt_per_K": {"300 K": [530, 334, 155, 53], "600 K": [635, 437, 247, 104], "900 K": [702, 504, 310, 145]}, "seebeck_coefficient_with_scattering_by_density_of_states_microvolt_per_K": {"300 K": [462, 270, 104, 20], "600 K": [563, 366, 179, 48], "900 K": [623, 426, 233, 77]}, "seebeck_coefficient_by_axis_microvolt_per_K": {"a": {"300 K": [530, 334, 155, 54], "600 K": [635, 437, 247, 104], "900 K": [702, 504, 310, 144]}, "c": {"300 K": [530, 334, 156, 52], "600 K": [635, 438, 247, 104], "900 K": [702, 504, 310, 145]}}, "conductivity_over_relaxation_time_1e18_per_ohm_m_s": {"300 K": [0.032, 0.32, 3.0, 25], "600 K": [0.029, 0.29, 2.8, 25], "900 K": [0.027, 0.26, 2.6, 24]}, "conductivity_over_relaxation_time_by_axis_1e18_per_ohm_m_s": {"a": {"300 K": [0.032, 0.32, 3.0, 25], "600 K": [0.029, 0.29, 2.8, 25], "900 K": [0.026, 0.26, 2.6, 24]}, "c": {"300 K": [0.032, 0.32, 3.1, 25], "600 K": [0.029, 0.29, 2.8, 25], "900 K": [0.027, 0.27, 2.6, 24]}}, "undoped_seebeck_coefficient_microvolt_per_K": {"900 K": -674}, "undoped_seebeck_coefficient_with_scattering_by_density_of_states_microvolt_per_K": {"900 K": -922}, "undoped_seebeck_coefficient_by_axis_microvolt_per_K": {"a": {"900 K": -677}, "c": {"900 K": -668}}, "undoped_conductivity_over_relaxation_time_1e18_per_ohm_m_s": {"900 K": 0.00018}, "undoped_conductivity_over_relaxation_time_by_axis_1e18_per_ohm_m_s": {"a": {"900 K": 0.00018}, "c": {"900 K": 0.00017}}, "undoped_carriers_of_each_sign_per_cm3": {"900 K": 950000000000000.0}, "fermi_level_below_the_valence_band_top_eV": {"300 K": [-0.09, -0.03, 0.05, 0.23], "600 K": [-0.24, -0.12, 0.01, 0.21], "900 K": [-0.42, -0.24, -0.06, 0.18]}, "conductivity_mass_in_electron_masses": {"300 K": [0.89, 0.89, 0.93, 1.1], "600 K": [0.98, 0.98, 1.0, 1.1], "900 K": [1.1, 1.1, 1.1, 1.2]}, "seebeck_mass_in_electron_masses": {"300 K": [1.3, 1.3, 1.4, 1.8], "600 K": [1.5, 1.5, 1.5, 1.9], "900 K": [1.7, 1.7, 1.7, 1.9]}, "highest_power_factor_over_relaxation_time_1e10_W_per_m_K2_s": {"300 K": 7.6, "600 K": 27, "900 K": 50}, "doping_at_that_power_factor_per_cm3": {"300 K": 2e+20, "600 K": 1e+21, "900 K": 1e+21}, "seebeck_coefficient_at_that_power_factor_microvolt_per_K": {"300 K": 116, "600 K": 104, "900 K": 145}, "gap_of_these_bands_eV": 1.67}, "structure": {"cell": {"a": 5.946, "c": 11.843}, "sites": [["Mg", "2a", 0, 0, 0], ["Cd", "2b", 0, 0, 0.5], ["Cd", "2c", 0, 0.5, 0.25], ["Zn", "2d", 0, 0.5, 0.75], ["Se", "8g", 0.2299, 0.2579, 0.8716]], "relaxed_in": "r²SCAN+rVV10", "starting_structure": "a calculated one from the Open Quantum Materials Database"}, "ground_state": {"method": "r²SCAN+rVV10", "program": "dft", "energy_above_hull_meV_per_atom": 12, "magnetic_order": "none"}, "notes_on_the_results": {"notes": ["The bands have a gap of 1.67 eV, against a gap of 1.78 eV without spin–orbit coupling.", "Within 0.3 eV of their top, the valence bands have maxima at Γ (one valley, shared by 2 bands).", "The undoped values hang on the gap, and the coefficient above all on the assumption that electrons and holes have the same relaxation time. At 900 K they hold only for a perfect crystal, since a real one's defects can outnumber so few carriers. At 900 K the coefficient can be tens of μV/K off, since the sums count no state over 18 kT from the Fermi level. At 300 and 600 K the gap is too wide for the sums to give them.", "The highest power factor is sought among the dopings of 10¹⁷ to 10²¹ per cm³ that give the coefficient the carriers' own sign, and leave the Fermi level within 0.5 eV of the gap. At 600 and 900 K it is still rising at one of those limits."], "on_the_method": {"known_error": "In our only tests with gaps over 1 eV in r²SCAN, on three oxides and TiCoSb, whose gaps reach 2.2 eV, it fell short of all 14 measured coefficients, typically by a third."}}, "run_times": {"this_property": ["r²SCAN single point, 2 runs (8 atoms): 6 s (4×4×4 k-mesh) and 14 s (200 k-points) on 4 vCPUs.", "r²SCAN single point with band energies, 2 runs (8 atoms, 4×4×4 k-mesh): 11 s (bands at 62 k-points) and 14 s (bands at 3 k-points) on 4 vCPUs (Intel Xeon).", "r²SCAN+SOC single point with band energies, 4 runs (8 atoms, 4×4×4 k-mesh): from 14 s (bands at 15 k-points) to 34 s (bands at 84 k-points) on 16 vCPUs (AMD EPYC), summing to 86 s.", "BoltzTraP2, band interpolation and Boltzmann transport (8 atoms, 14 bands, 141 irreducible k-points): 12 s on 4 vCPUs (AMD EPYC).", "BoltzTraP2, band interpolation and search for valleys (8 atoms, 14 bands, 141 irreducible k-points): 11 s on 4 vCPUs (AMD EPYC).", "Together these used 27 vCPU-minutes."]}}